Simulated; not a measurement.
{"formula": "DyCuGe", "space_group": "P6_3mc", "property": "band gap", "method": {"name": "HSE06, without phonons or spin–orbit coupling", "program": "our DFT code", "known_error": "In our tests HSE06 closed several narrow gaps, of up to 0.3 eV, and an optical one of 0.75 eV. A zero can also be false where the real crystal has a lower symmetry."}, "notes": ["The remaining notes are on the crystal's structure and ground state.", "Dy is calculated as trivalent, with its 4f electrons held in the core, so their moment and levels are left out. Its PAW file is pslibrary's, regenerated with an added f projector that was set by agreement with VASP."], "values": {"band_gap_eV": 0.0}, "structure": {"cell": {"a": 4.212, "c": 7.305}, "sites": [["Dy", "2a", 0, 0, 0], ["Cu", "2b", "1/3", "2/3", 0.2231], ["Ge", "2b", "1/3", "2/3", 0.7708]], "relaxed_in": "r²SCAN", "starting_structure": "a calculated one from the Materials Project"}, "ground_state": {"method": "r²SCAN", "program": "our DFT code", "energy_above_hull_meV_per_atom": 0, "band_gap_eV": 0.0, "magnetic_order_without_4f_moments": "none"}, "run_times": {"this_property": ["Our DFT code, HSE06 single point with band energies (6 atoms, 196 k-points, bands at 2 k-points): 56 s on 16 vCPUs (AMD EPYC)."]}}